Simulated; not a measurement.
{"formula": "HgZnS2", "space_group": "Pmn2_1", "property": "point defect", "of": {"defect": "interstitial H"}, "method": {"name": "HSE06 supercell at one k-point, with the atoms held where r²SCAN left them after a search in PBEsol, and corrected for its size", "program": "VASP 6.6.1, with our DFT code for the band gap and the permittivities, and pydefect 0.10.1 for the correction", "known_error": "Hydrogen's levels were 0.09 eV from measured ones on average in eight semiconductors."}, "notes": ["Charges from +1 to −1 were calculated, in a supercell of 48 atoms whose images lie 9.6 Å apart. There, at one mean-value k-point, away from Γ, VASP relaxed twelve defect structures with PBEsol, and then, with r²SCAN, the best at each charge that the defect held. A relaxation stops, often at its first step in the second functional, once it is predicted to gain under 4 meV more in the first or 8 meV in the second, and that gain is counted. One that runs out of steps may have up to 50 meV left. The size correction (after Kumagai and Oba) uses a static permittivity of 12.1 to 14.9 by axis.", "Only its likeliest places were calculated, so a lower one may have been missed. Only the nearest neighbours are listed, so longer bonds may be left out.", "A shallow level's depth isn't the hybrid's own, since the model takes its mass and permittivity from the study in r²SCAN."], "caution": "Some of these results are doubtful; see the notes after them.", "values": {"host_band_gap_eV": 1.49, "stable_charges": [1, 0], "transition_levels": [{"charges": "+1/0", "above_valence_band_eV": 1.48, "below_conduction_band_eV": 0.01, "kind": "shallow donor"}]}, "structure": {"cell": {"a": 3.957, "b": 7.012, "c": 6.495}, "sites": [["Hg", "2a", 0, 0.1002, 0], ["Zn", "2a", 0, 0.4212, 0.4962], ["S", "2a", 0, 0.1066, 0.6062], ["S", "2a", 0, 0.4409, 0.1331]], "relaxed_in": "r²SCAN", "starting_structure": "a calculated one from the Alexandria database"}, "ground_state": {"method": "r²SCAN", "program": "our DFT code", "energy_above_hull_meV_per_atom": 39, "magnetic_order": "none"}, "notes_on_the_results": {"notes": ["VASP then ran HSE06 on two of the defect's structures and on the perfect cell, with the atoms held. Those are the states that were stable in r²SCAN or might become so, and the hybrid hasn't tested any other charge. The valence-band top is the perfect cell's highest level, moved by r²SCAN's step from its k-point to the true top, and the gap of 1.5 eV is HSE06's by our DFT code. These values leave out spin–orbit coupling, which hardly changes the ground state's gap.", "As the Fermi level rises through the gap, the defect's charge goes from +1 to 0. (+1/0) is shallow: no deeper state of its electron was found, and a hydrogen-like model with a calculated band mass of 0.14 free-electron masses binds it by roughly 0.01 eV. No negative state was found to be stable in the gap.", "Counting from the valence-band top, the study from r²SCAN's energies, in the same gap, has (+1/0) shallow, about 0.01 eV from the conduction-band bottom by a hydrogen-like model.", "At a charge of +1, it has 1 S at 1.36 Å, and one Hg atom has moved 0.7 Å away from it.", "In HSE06 some of the charge is in a band at a charge of 0, so that state is left out.", "These further numbers aren't settled. A state at a charge of 0 isn't counted, since some of the charge is in a band. If it is counted, then by HSE06's own states, at +1 and 0, (+1/0) lies 0.71 eV inside the conduction band. The energy of so spread an electron depends on the cell. At its one k-point, the perfect crystal's lowest empty level lies 0.96 eV above the conduction-band bottom, and the electron gains up to 0.12 eV by exchange with itself.", "The remaining notes are on the crystal's structure and ground state.", "Another structure of this formula, one built by analogy in space group P-4m2, lies 5 meV per atom below the crystal.", "Without spin–orbit coupling, a narrow gap in r²SCAN of a compound of Sb, Te, Hg or Tl can be too wide as well as too narrow."]}, "run_times": {"this_property": ["Our DFT code, r²SCAN single point (8 atoms, 54 k-points): 9 s on 4 vCPUs (Intel Xeon).", "Our DFT code, HSE06 single point (8 atoms, 108 k-points): 96 s on 16 vCPUs (Intel Xeon).", "Our DFT code, r²SCAN single point with band energies (8 atoms, 108 k-points, bands at 4 k-points): 12 s on 4 vCPUs (Intel Xeon).", "Our DFT code, r²SCAN DFPT Γ-point phonons, permittivity and Born charges with their ground state (8 atoms, 128 k-points, further k-points of its own for the field's response): 47 s on 16 vCPUs (Intel Xeon).", "pydefect, finite-size charge corrections, 16 runs: 2 to 3 s each on 4 vCPUs, summing to 34 s.", "Its runs, timed or not, include those on the perfect crystal, and the semilocal search for the defect's structures."]}}